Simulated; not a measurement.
{"formula": "LiYP4O12", "space_group": "C2/c", "property": "Raman spectrum", "method": {"name": "harmonic modes at Γ, from force constants, Born charges and Raman tensors by perturbation theory in r²SCAN, with Placzek's formula for a powder's areas at 532 nm and 300 K, off resonance", "program": "The DFT code, with our own scripts for the modes, their symmetries and their areas", "known_error": "In our tests on 40 insulators, half of 110 measured Raman lines were met within 1.4%, and nine in ten within 7%; the line of largest area was the one that is measured strongest in 8 of 10 crystals (whose spectra we took from memory), and no efficiency was set against a measured one."}, "notes": ["Strongest means of largest area. Widths aren't calculated, and a narrow line may stand taller.", "Only a few kinds of bond are examined in naming a mode's motion, so it may also stretch others.", "The remaining notes are on the crystal's structure and ground state.", "The gap in r²SCAN is typically 20 to 30% too narrow, by our tests."], "caution": "Some of these results are doubtful; see the notes after them.", "structure": {"cell": {"a": 16.26, "b": 7.025, "c": 9.581, "beta": 126.13}, "sites": [["Li", "4e", 0, 0.2065, 0.25], ["Y", "4e", 0, 0.7028, 0.25], ["P", "8f", 0.1372, 0.0531, 0.615], ["P", "8f", 0.1461, 0.3489, 0.1953], ["O", "8f", 0.0646, 0.0038, 0.4271], ["O", "8f", 0.0703, 0.4149, 0.2244], ["O", "8f", 0.1129, 0.2171, 0.683], ["O", "8f", 0.1279, 0.3833, 0.0261], ["O", "8f", 0.1567, 0.1245, 0.2338], ["O", "8f", 0.2449, 0.0792, 0.6477]], "relaxed_in": "r²SCAN", "starting_structure": "a calculated one from the Materials Project"}, "values": {"lines_allowed_by_symmetry": 54, "strongest_line_cm-1": 696, "strongest_line_percent_of_area": 23, "strongest_line_efficiency_1e-9_per_cm_per_sr": 44, "total_efficiency_1e-9_per_cm_per_sr": 190, "lines": [{"frequency_cm-1": 82, "symmetry": "Bg", "area_percent_of_strongest": 3, "kinetic_energy_and_motion": "Y 41%, O 40%, P 18%"}, {"frequency_cm-1": 83, "symmetry": "Ag", "area_percent_of_strongest": 3, "kinetic_energy_and_motion": "O 53%, P 29%, Y 17%"}, {"frequency_cm-1": 94, "symmetry": "Bg", "area_percent_of_strongest": 1, "kinetic_energy_and_motion": "O 71%, P 25%"}, {"frequency_cm-1": 121, "symmetry": "Ag", "area_percent_of_strongest": 2, "kinetic_energy_and_motion": "O 75%, P 24%"}, {"frequency_cm-1": 122, "symmetry": "Bg", "area_percent_of_strongest": 1, "kinetic_energy_and_motion": "O 81%"}, {"frequency_cm-1": 128, "symmetry": "Bg", "area_percent_of_strongest": 3, "kinetic_energy_and_motion": "O 60%, P 22%, Y 18%"}, {"frequency_cm-1": 139, "symmetry": "Bg", "area_percent_of_strongest": "<1", "kinetic_energy_and_motion": "O 54%, P 24%, Y 20%"}, {"frequency_cm-1": 141, "symmetry": "Ag", "area_percent_of_strongest": 4, "kinetic_energy_and_motion": "Y 46%, O 36%, P 16%"}, {"frequency_cm-1": 152, "symmetry": "Ag", "area_percent_of_strongest": 9, "kinetic_energy_and_motion": "O 67%, Y 19%"}, {"frequency_cm-1": 171, "symmetry": "Bg", "area_percent_of_strongest": 8, "kinetic_energy_and_motion": "O 61%, P 20%, Y 17%"}, {"frequency_cm-1": 192, "symmetry": "Ag", "area_percent_of_strongest": 1, "kinetic_energy_and_motion": "O 63%, P 34%"}, {"frequency_cm-1": 199, "symmetry": "Bg", "area_percent_of_strongest": "<1", "kinetic_energy_and_motion": "Y 43%, O 42%"}, {"frequency_cm-1": 202, "symmetry": "Ag", "area_percent_of_strongest": 10, "kinetic_energy_and_motion": "O 78%"}, {"frequency_cm-1": 226, "symmetry": "Ag", "area_percent_of_strongest": 3, "kinetic_energy_and_motion": "O 87%"}, {"frequency_cm-1": 229, "symmetry": "Bg", "area_percent_of_strongest": "<1", "kinetic_energy_and_motion": "O 58%, Y 29%"}, {"frequency_cm-1": 266, "symmetry": "Bg", "area_percent_of_strongest": 7, "kinetic_energy_and_motion": "O 73%"}, {"frequency_cm-1": 284, "symmetry": "Ag", "area_percent_of_strongest": 29, "kinetic_energy_and_motion": "O 88%"}, {"frequency_cm-1": 312, "symmetry": "Bg", "area_percent_of_strongest": 3, "kinetic_energy_and_motion": "O 69%, Li 25%"}, {"frequency_cm-1": 316, "symmetry": "Bg", "area_percent_of_strongest": 1, "kinetic_energy_and_motion": "O 77%"}, {"frequency_cm-1": 320, "symmetry": "Ag", "area_percent_of_strongest": 15, "kinetic_energy_and_motion": "O 83%"}, {"frequency_cm-1": 337, "symmetry": "Ag", "area_percent_of_strongest": 9, "kinetic_energy_and_motion": "O 88%"}, {"frequency_cm-1": 359, "symmetry": "Bg", "area_percent_of_strongest": 3, "kinetic_energy_and_motion": "O 47%, Li 40%"}, {"frequency_cm-1": 385, "symmetry": "Ag", "area_percent_of_strongest": 14, "kinetic_energy_and_motion": "O 80%, P 20%"}, {"frequency_cm-1": 389, "symmetry": "Bg", "area_percent_of_strongest": 3, "kinetic_energy_and_motion": "O 57%, Li 39%"}, {"frequency_cm-1": 400, "symmetry": "Bg", "area_percent_of_strongest": 5, "kinetic_energy_and_motion": "O 68%, Li 20%"}, {"frequency_cm-1": 402, "symmetry": "Ag", "area_percent_of_strongest": 10, "kinetic_energy_and_motion": "O 85%"}, {"frequency_cm-1": 414, "symmetry": "Ag", "area_percent_of_strongest": 11, "kinetic_energy_and_motion": "O 69%, P 16%"}, {"frequency_cm-1": 435, "symmetry": "Bg", "area_percent_of_strongest": 3, "kinetic_energy_and_motion": "O 94%"}, {"frequency_cm-1": 447, "symmetry": "Bg", "area_percent_of_strongest": 1, "kinetic_energy_and_motion": "O 49%, P 27%, Li 23%"}, {"frequency_cm-1": 451, "symmetry": "Ag", "area_percent_of_strongest": 3, "kinetic_energy_and_motion": "O 54%, Li 28%, P 18%"}, {"frequency_cm-1": 476, "symmetry": "Ag", "area_percent_of_strongest": 4, "kinetic_energy_and_motion": "O 58%, P 38%"}, {"frequency_cm-1": 506, "symmetry": "Bg", "area_percent_of_strongest": 3, "kinetic_energy_and_motion": "O 60%, P 36%"}, {"frequency_cm-1": 525, "symmetry": "Bg", "area_percent_of_strongest": "<1", "kinetic_energy_and_motion": "O 91%"}, {"frequency_cm-1": 526, "symmetry": "Ag", "area_percent_of_strongest": 1, "kinetic_energy_and_motion": "O 56%, P 24%, Li 19%"}, {"frequency_cm-1": 567, "symmetry": "Bg", "area_percent_of_strongest": "<1", "kinetic_energy_and_motion": "O 64%, P 26%"}, {"frequency_cm-1": 577, "symmetry": "Ag", "area_percent_of_strongest": 2, "kinetic_energy_and_motion": "O 71%, P 26%"}, {"frequency_cm-1": 590, "symmetry": "Ag", "area_percent_of_strongest": 3, "kinetic_energy_and_motion": "O 82%, P 16%"}, {"frequency_cm-1": 598, "symmetry": "Bg", "area_percent_of_strongest": "<1", "kinetic_energy_and_motion": "O 68%, P 30%"}, {"frequency_cm-1": 696, "symmetry": "Ag", "area_percent_of_strongest": 100, "kinetic_energy_and_motion": "O 64%, P 36%"}, {"frequency_cm-1": 720, "symmetry": "Bg", "area_percent_of_strongest": 2, "kinetic_energy_and_motion": "P 56%, O 44%"}, {"frequency_cm-1": 770, "symmetry": "Bg", "area_percent_of_strongest": "<1", "kinetic_energy_and_motion": "O 57%, P 42%"}, {"frequency_cm-1": 797, "symmetry": "Ag", "area_percent_of_strongest": 4, "kinetic_energy_and_motion": "P 75%, O 25%; stretches P–O"}, {"frequency_cm-1": 918, "symmetry": "Ag", "area_percent_of_strongest": 2, "kinetic_energy_and_motion": "O 86%; stretches P–O"}, {"frequency_cm-1": 1007, "symmetry": "Bg", "area_percent_of_strongest": 10, "kinetic_energy_and_motion": "O 79%, P 21%; stretches P–O"}, {"frequency_cm-1": 1050, "symmetry": "Bg", "area_percent_of_strongest": 3, "kinetic_energy_and_motion": "O 72%, P 27%; stretches P–O"}, {"frequency_cm-1": 1070, "symmetry": "Ag", "area_percent_of_strongest": "<1", "kinetic_energy_and_motion": "O 97%; stretches P–O"}, {"frequency_cm-1": 1086, "symmetry": "Ag", "area_percent_of_strongest": 2, "kinetic_energy_and_motion": "O 72%, P 28%; stretches P–O"}, {"frequency_cm-1": 1101, "symmetry": "Bg", "area_percent_of_strongest": 4, "kinetic_energy_and_motion": "O 78%, P 22%; stretches P–O"}, {"frequency_cm-1": 1128, "symmetry": "Bg", "area_percent_of_strongest": 1, "kinetic_energy_and_motion": "O 77%, P 23%; stretches P–O"}, {"frequency_cm-1": 1178, "symmetry": "Ag", "area_percent_of_strongest": 72, "kinetic_energy_and_motion": "O 69%, P 31%; stretches P–O"}, {"frequency_cm-1": 1217, "symmetry": "Bg", "area_percent_of_strongest": 11, "kinetic_energy_and_motion": "O 56%, P 44%; stretches P–O"}, {"frequency_cm-1": 1226, "symmetry": "Ag", "area_percent_of_strongest": 20, "kinetic_energy_and_motion": "O 57%, P 43%; stretches P–O"}, {"frequency_cm-1": 1245, "symmetry": "Ag", "area_percent_of_strongest": 22, "kinetic_energy_and_motion": "O 55%, P 45%; stretches P–O"}, {"frequency_cm-1": 1258, "symmetry": "Bg", "area_percent_of_strongest": 2, "kinetic_energy_and_motion": "O 54%, P 46%; stretches P–O"}], "optical_modes_by_where_symmetry_allows_them": {"Raman": "26Ag + 28Bg", "infrared": "25Au + 26Bu"}, "mean_electronic_permittivity": 2.6}, "ground_state": {"method": "r²SCAN", "program": "dft", "energy_above_hull_meV_per_atom": 0, "magnetic_order": "none"}, "notes_on_the_results": {"notes": ["The line at 1178 cm⁻¹ is 72% as strong as the strongest, so the calculation's error could make them change places.", "In the vibration at 696 cm⁻¹, with the largest move of an atom taken as 0.1 Å, the first-order changes of length include +0.01 to +0.08 Å for P–O (1.49 to 1.61 Å long, and changing most at 1.61), −0.02 Å for Li–O (1.96 to 1.98 Å long) and −0.04 to −0.02 Å for Y–O (2.28 to 2.52 Å long, and changing most at 2.52).", "For the three strongest lines, the sites with at least 15% of the kinetic energy are: O5 (29%) and P2 (22%) in the Ag line at 696 cm⁻¹; O4 (24%), O1 (21%), O2 (20%) and P2 (18%) in the Ag line at 1178 cm⁻¹; O3 (37%) and O5 (20%) in the Ag line at 284 cm⁻¹. An element's sites are numbered in the structure's order.", "A separate calculation of its harmonic spectrum, by frozen waves, found no imaginary mode at its own wavevectors."]}, "run_times": {"this_property": ["r²SCAN DFPT Γ-point phonons, permittivity and Born charges with their ground state (36 atoms, 24 k-points, further k-points of its own for the field's response): 2.4 min on 16 vCPUs (Intel Xeon).", "r²SCAN DFPT Raman tensors and χ⁽²⁾ with their ground state (36 atoms, 18 k-points, further k-points of its own for the field's response): 2.6 min on 16 vCPUs (Intel Xeon).", "Together these used 81 vCPU-minutes."]}}